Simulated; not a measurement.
{"subject": "Diffusion of one Ag adatom at a close-packed step of Mo(110)", "series": ["Adatoms at a close-packed step of Mo(110), in which the adatom changes", "Ag adatoms at a close-packed step of metals' bcc (110) faces, in which the substrate's metal changes"], "substrate": "The cell has Mo₈₀ and one adatom, in 10.89 × 11.76 Å at 90°, and is 24.7 Å high. It was cut from the bcc crystal (a = 3.143 Å in r²SCAN+rVV10), with close-packed rows along x, and its lowest 40 atoms are held. The slab is the vicinal (5 4 1) face, whose straight steps have no kinks and lie only four or five rows apart. The clean slab was relaxed in each semilocal method, also from one random shake, which found nothing lower by over 0.02 eV. No other reconstruction was tried, whatever the real face does.", "method": {"r²SCAN+rVV10": "Plane-wave PAW in the DFT code, with a cutoff of 450 eV (the middle of a smooth one), 3 × 3 k-points centred on Γ, Gaussian smearing of 0.15 eV extrapolated to zero, and a dipole correction. Sites and saddles were run without spin, unless a test of each found a lower magnetic state. Each site and saddle is converged to 0.03 eV/Å on DFT's own forces, and each saddle's DFT curvature along its path is negative or nearly zero, unless a doubt says otherwise. Forces had an SCF tolerance of 1e-6 eV an atom, which is looser than the default. Each energy had the default, and the program's search for lower electronic states. In a magnetic slab that search keeps the order of the slab's moments.", "PBEsol": "Converged in the same way at its own lattice constant (-0.4%), with a cutoff of 420 eV. Its points began at r²SCAN+rVV10's, and it had no search of its own for other sites or paths.", "RPBE": "Converged in the same way at its own lattice constant (+1.0%), with a cutoff of 420 eV. Its points began at r²SCAN+rVV10's, and it had no search of its own for other sites or paths.", "search": "The learned potential PET-MAD-S v1.6.0 and then PET-OMat-S v1.0.0, corrected to this case's 33 r²SCAN+rVV10 points, proposed the structures. From 25 unlike places it found 4 sites and traced 5 paths between sites, and 2 exchanges with one surface atom, of which DFT followed the lowest if it came within about 0.6 eV of the hops. Every energy here is DFT's, but which sites a saddle joins, and the stability of each point in other directions, rest on that corrected potential. An exchange that DFT didn't follow can still end far below the adatom's lowest site.", "left_out": "The energies have no zero-point or thermal part, and no spin–orbit coupling. The cell is neutral, and the surface has no defects but those named."}, "known_errors": ["Against 5 measured barriers along steps, r²SCAN+rVV10's median error is 35% (0.27 eV), and against 10 measured Ehrlich–Schwoebel barriers it is 0.15 eV (120% of their mean size), with 0.68 eV the worst. PBEsol's are 39% and 136%, and RPBE's 30% and 98%. Always guessing the median measured value would err by 18% and 0.05 eV (44%), so both miss our marks. It was noticed afterwards that one measured descent probably counts from a trap at the step's brink. Counted so, r²SCAN+rVV10's median error falls to 0.10 eV (85%), which still misses. Real steps have kinks, at which descent can be easier. On flat faces, mostly of metals, r²SCAN+rVV10's barriers have a median error of 26% against 87 measurements, which misses our mark of 20%.", "Against 26 measured adsorption energies of metal atoms, nearly all on metals, r²SCAN+rVV10's median error is 26% (0.53 eV; always guessing the measured median gives 15%), and it binds too strongly in 21. That misses our mark of 10%.", "A harder search from other starts, begun on another potential, was made for 7 random cases of this sort (1 slower one had not ended, and may do worse). It changed none of 27 barriers by over 0.03 eV, and 1 more had a value in only one of the searches. Rearranged structures are only met by chance, and it met one over 0.1 eV below the usual search's lowest in none of those cases.", "In 4 random cases at steps, one more layer with a finer k-mesh and more vacuum changed barriers by a mean of 0.02 eV (4% of their mean size) and at most 0.05 eV, and adsorption energies by a mean of 0.01 eV (1% or less of their mean size) and at most 0.01 eV. It changed one case's Ehrlich–Schwoebel barriers by more, from +0.09 to -0.06 eV by a hop, and from -0.07 to -0.16 by exchange. Wider terraces weren't tried. "], "meanings": "An adsorption energy is from the clean slab and the free atom, and is negative where the atom binds. The terrace's hop runs along the step, between the first and second rows behind the edge's own. A barrier for descending counts from the lowest site at the brink, or from the terrace's if the brink has none. An Ehrlich–Schwoebel barrier is the descent's saddle less that of the terrace's hop. In an exchange the adatom takes the place of an atom of the edge, and pushes it out to the step's foot. Exchange on the terrace and along the foot isn't covered, though on some (100) faces it is the terrace's easier move.", "doubts": ["Some of these results are doubtful; see the notes after them."], "energies_eV": {"barrier for hopping on the terrace": {"r²SCAN+rVV10": 0.175, "PBEsol": 0.179, "RPBE": 0.126}, "barrier for hopping along the step's foot": {"r²SCAN+rVV10": 0.219, "PBEsol": 0.224, "RPBE": 0.17}, "barrier for descending by a hop": {"r²SCAN+rVV10": 0.451, "PBEsol": 0.457, "RPBE": 0.312}, "Ehrlich–Schwoebel barrier, by a hop": {"r²SCAN+rVV10": 0.361, "PBEsol": 0.343, "RPBE": 0.236}, "energy at the step's foot, from the terrace": {"r²SCAN+rVV10": -0.467, "PBEsol": -0.475, "RPBE": -0.31}, "adsorption energy at the step's foot": {"r²SCAN+rVV10": -3.472, "PBEsol": -3.457, "RPBE": -2.506}}, "agreement_between_methods": ["The barrier for hopping along the step's foot spans 0.054 eV among these 3 methods, or 26% of their mean size.", "The adsorption energy at the step's foot spans 0.966 eV among these 3 methods, or 31% of their mean size.", "They agree on the sign of each energy that more than one of them gives."], "rates_per_second": {"about": "At 25, 100, 250 and 400 °C, for crossing one copy of that saddle from the site that its barrier counts from, by transition-state theory with no tunnelling or recrossing. Every method takes r²SCAN+rVV10's prefactors, which treat the adatom alone, on a held slab, as a quantum harmonic oscillator. The prefactors haven't been checked against measurements, and an error of 0.1 eV in a barrier changes a rate 49-fold at 25 °C and 5.6-fold at 400 °C.", "hopping on the terrace": {"prefactor": "6.4e11, 6.4e11, 6.4e11, 6.4e11 (from vibrations of 0.6, 2.1 and 3.9 THz at the site, and 2.0 and 4.0 THz across the saddle)", "note": "The barrier is under 3 kT from 250 °C in RPBE. The motion is then no longer by separate hops, and the rate is only a scale.", "r²SCAN+rVV10": "7.1e8, 2.8e9, 1.3e10, 3.1e10", "PBEsol": "6.0e8, 2.5e9, 1.2e10, 2.9e10", "RPBE": "4.8e9, 1.3e10, 3.9e10, 7.3e10", "fastest_over_slowest": "7.9, 5.2, 3.2, 2.5"}, "hopping along the step's foot": {"prefactor": "1.2e12, 1.2e12, 1.2e12, 1.2e12 (from vibrations of 1.4, 2.4 and 3.7 THz at the site, and 2.7 and 3.8 THz across the saddle)", "note": "The barrier is under 3 kT from 400 °C in RPBE. The motion is then no longer by separate hops, and the rate is only a scale.", "r²SCAN+rVV10": "2.5e8, 1.4e9, 9.6e9, 2.8e10", "PBEsol": "2.0e8, 1.2e9, 8.6e9, 2.6e10", "RPBE": "1.7e9, 6.3e9, 2.9e10, 6.6e10", "fastest_over_slowest": "8.2, 5.4, 3.3, 2.5"}, "descending by a hop": {"prefactor": "8.0e11, 8.0e11, 8.0e11, 8.0e11 (from vibrations of 0.8, 2.1 and 3.8 THz at the site, and 2.0 and 3.8 THz across the saddle)", "r²SCAN+rVV10": "1.9e4, 6.5e5, 3.6e7, 3.4e8", "PBEsol": "1.5e4, 5.4e5, 3.2e7, 3.0e8", "RPBE": "4.3e6, 4.9e7, 7.9e8, 3.7e9", "fastest_over_slowest": "2.8e2, 91, 25, 12"}}, "sites_and_saddles_in_r²SCAN+rVV10": {"terrace site": {"nearest_neighbours_A": "2 Mo at 2.73, 1 Mo at 3.03, 1 Mo at 3.17", "distance_beyond_the_edge's_row_A": -3.7, "height_over_the_edge's_row_A": 2.29, "most_displaced_atom_of_the_slab": "Mo, by 0.05 Å", "adatom's_Bader_charge_e": -0.26, "adatom's_Hirshfeld_moment_muB": 0.0, "cell's_moment_muB": 1.0, "change_in_the_work_function_eV": -0.23, "atoms_around_the_adatom_A": "Ag 0.00 0.00 0.00; Mo -1.00 -1.62 -1.95; Mo 0.83 0.93 -2.44; Mo 1.75 -1.59 -1.89; Mo -1.91 0.91 -2.37; Mo -0.11 -0.78 -4.25; Mo -0.08 -4.06 -1.54; Mo 3.54 0.90 -2.40"}, "saddle on the terrace": {"energy_over_the_terrace_site_eV": 0.175, "nearest_neighbours_A": "2 Mo at 2.70", "distance_beyond_the_edge's_row_A": -3.76, "height_over_the_edge's_row_A": 2.38, "most_displaced_atom_of_the_slab": "Mo, by 0.07 Å", "adatom's_Bader_charge_e": -0.22, "adatom's_Hirshfeld_moment_muB": 0.0, "cell's_moment_muB": 0.99, "change_in_the_work_function_eV": -0.25, "adatom's_rough_share_of_the_motion_along_the_path": 0.99, "atoms_around_the_adatom_A": "Ag 0.00 0.00 0.00; Mo 0.52 -1.72 -2.02; Mo -0.50 0.86 -2.51; Mo -2.24 -1.65 -2.01; Mo 2.26 0.81 -2.46; Mo -3.18 0.83 -2.47; Mo 3.21 -1.67 -2.00"}, "site at the brink": {"energy_over_the_terrace_site_eV": 0.085, "nearest_neighbours_A": "1 Mo at 2.73, 1 Mo at 2.77, 1 Mo at 2.98, 1 Mo at 3.23", "distance_beyond_the_edge's_row_A": -1.32, "height_over_the_edge's_row_A": 2.27, "most_displaced_atom_of_the_slab": "Mo, by 0.05 Å", "adatom's_Bader_charge_e": -0.27, "adatom's_Hirshfeld_moment_muB": 0.0, "cell's_moment_muB": 1.1, "change_in_the_work_function_eV": -0.19, "atoms_around_the_adatom_A": "Ag 0.00 0.00 0.00; Mo 1.07 0.76 -2.40; Mo -0.79 -1.74 -2.00; Mo -1.68 0.75 -2.34; Mo 1.94 -1.71 -1.94; Mo 0.11 3.24 -2.84; Mo 0.07 -0.97 -4.21"}, "saddle of the descent by a hop": {"energy_over_the_terrace_site_eV": 0.536, "nearest_neighbours_A": "2 Mo at 2.72", "distance_beyond_the_edge's_row_A": 1.08, "height_over_the_edge's_row_A": 2.11, "most_displaced_atom_of_the_slab": "Mo, by 0.07 Å", "adatom's_Bader_charge_e": -0.27, "adatom's_Hirshfeld_moment_muB": 0.0, "cell's_moment_muB": 1.08, "change_in_the_work_function_eV": -0.18, "adatom's_rough_share_of_the_motion_along_the_path": 0.99, "atoms_around_the_adatom_A": "Ag 0.00 0.00 0.00; Mo 1.40 0.64 -2.23; Mo -1.36 0.67 -2.26; Mo 0.46 3.12 -2.69; Mo 0.45 -1.11 -3.98; Mo 4.03 0.65 -2.27; Mo -4.06 0.66 -2.28; Mo -2.26 3.14 -2.68"}, "site at the step's foot": {"energy_over_the_terrace_site_eV": -0.467, "nearest_neighbours_A": "1 Mo at 2.72, 1 Mo at 2.85, 1 Mo at 2.88, 1 Mo at 3.14, 2 Mo at 3.17", "distance_beyond_the_edge's_row_A": 2.67, "height_over_the_edge's_row_A": 0.2, "most_displaced_atom_of_the_slab": "Mo, by 0.05 Å", "adatom's_Bader_charge_e": -0.31, "adatom's_Hirshfeld_moment_muB": 0.0, "cell's_moment_muB": 1.01, "change_in_the_work_function_eV": -0.05, "atoms_around_the_adatom_A": "Ag 0.00 0.00 0.00; Mo 0.86 0.81 -2.45; Mo -0.97 -1.73 -2.04; Mo -0.98 2.62 -0.69; Mo -1.89 0.79 -2.38; Mo 1.74 2.55 -0.68; Mo 1.76 -1.69 -2.01"}, "saddle along the step's foot": {"energy_over_the_terrace_site_eV": -0.247, "nearest_neighbours_A": "1 Mo at 2.75, 1 Mo at 2.77, 1 Mo at 2.80", "distance_beyond_the_edge's_row_A": 2.73, "height_over_the_edge's_row_A": 0.3, "most_displaced_atom_of_the_slab": "Mo, by 0.05 Å", "adatom's_Bader_charge_e": -0.24, "adatom's_Hirshfeld_moment_muB": 0.0, "cell's_moment_muB": 1.02, "change_in_the_work_function_eV": -0.08, "adatom's_rough_share_of_the_motion_along_the_path": 0.99, "atoms_around_the_adatom_A": "Ag 0.00 0.00 0.00; Mo -0.68 0.84 -2.53; Mo 0.29 -1.70 -2.17; Mo 0.29 2.67 -0.80; Mo 2.06 0.83 -2.50; Mo -2.44 -1.66 -2.12; Mo -2.43 2.60 -0.79; Mo 2.99 -1.66 -2.13; Mo 2.96 2.62 -0.79"}}, "clean_surface": {"work_function_eV": {"r²SCAN+rVV10": 4.47, "PBEsol": 4.47, "RPBE": 4.2}, "largest_Hirshfeld_moment_of_an_atom_muB": {"r²SCAN+rVV10": 0.27, "PBEsol": 0.0, "RPBE": 0.0}}, "free_atom": {"moment_muB": {"r²SCAN+rVV10": 1.0, "PBEsol": 1.0, "RPBE": 1.0}}, "notes_on_the_results": {"doubts": ["The clean slab is magnetic in r²SCAN+rVV10 (up to 0.27 μB on an atom), but not in PBEsol and RPBE. That magnetism may be an error of the functional, which its values then carry."]}, "run_times": ["r²SCAN+rVV10 relaxation of a bulk metal in the DFT code (1 atoms): 9 s on 8 vCPUs (AMD EPYC).", "r²SCAN+rVV10 relaxation of a clean slab (80 atoms): 1,062 s on 16 vCPUs (AMD EPYC).", "search for sites and paths on the learned potential PET-MAD-S v1.6.0 (81 atoms): 431 s on 8 vCPUs (AMD EPYC).", "r²SCAN+rVV10 single points that steer the search in the DFT code, 5 runs (81 atoms): 162 to 317 s each on 16 vCPUs (AMD EPYC, AMD EPYC 9755, Intel Xeon).", "search for sites and paths on the learned potential PET-OMat-S v1.0.0, corrected to the DFT points so far, 3 runs (81 atoms): 164 to 658 s each on 8 vCPUs (AMD EPYC).", "r²SCAN+rVV10 points that settle a minimum, and its search for lower states, in the DFT code, 3 runs (81 atoms): 1,347 to 1,481 s each on 16 vCPUs (AMD EPYC, Intel Xeon).", "r²SCAN+rVV10 points that settle a saddle, and its search for lower states, in the DFT code, 3 runs (81 atoms): 2,792 to 3,348 s each on 16 vCPUs (Intel Xeon).", "r²SCAN+rVV10 single point of a clean slab, with the search for lower states, in the DFT code (80 atoms): 1,233 s on 16 vCPUs (AMD EPYC).", "r²SCAN+rVV10 states of a free atom in the DFT code (1 atoms): 28 s on 8 vCPUs (AMD EPYC).", "r²SCAN+rVV10 single points for the adatom's vibrations in the DFT code, 6 runs (81 atoms): 828 to 2,140 s each on 16 vCPUs (AMD EPYC 9755, Intel Xeon, Intel Xeon 6975P-C).", "PBEsol relaxation of a bulk metal in the DFT code (1 atoms): 7 s on 8 vCPUs (AMD EPYC).", "PBEsol relaxation of a clean slab, 2 runs (80 atoms): 63 to 334 s each on 16 vCPUs (AMD EPYC).", "PBEsol single point of a clean slab, with the search for lower states, in the DFT code (80 atoms): 290 s on 16 vCPUs (AMD EPYC).", "PBEsol states of a free atom in the DFT code (1 atoms): 9 s on 8 vCPUs (AMD EPYC).", "PBEsol points that settle a minimum, and its search for lower states, in the DFT code, 3 runs (81 atoms): 462 to 1,433 s each on 16 vCPUs (Intel Xeon, Intel Xeon 6975P-C).", "PBEsol points that settle a saddle, and its search for lower states, in the DFT code, 3 runs (81 atoms): 391 to 491 s each on 16 vCPUs (AMD EPYC).", "RPBE relaxation of a bulk metal in the DFT code (1 atoms): 7 s on 8 vCPUs (AMD EPYC).", "RPBE relaxation of a clean slab, 2 runs (80 atoms): 54 to 359 s each on 16 vCPUs (AMD EPYC).", "RPBE single point of a clean slab, with the search for lower states, in the DFT code (80 atoms): 329 s on 16 vCPUs (AMD EPYC).", "RPBE states of a free atom in the DFT code (1 atoms): 10 s on 8 vCPUs (AMD EPYC).", "RPBE points that settle a minimum, and its search for lower states, in the DFT code, 3 runs (81 atoms): 415 to 739 s each on 16 vCPUs (AMD EPYC, Intel Xeon).", "RPBE points that settle a saddle, and its search for lower states, in the DFT code, 3 runs (81 atoms): 494 to 1,024 s each on 16 vCPUs (AMD EPYC, Intel Xeon, Intel Xeon 6975P-C)."]}